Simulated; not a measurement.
{"formula": "Sc2Mg2Ni3", "space_group": "R-3m", "property": "plasma frequency and Fermi velocity", "method": {"name": "r²SCAN", "program": "The DFT code and BoltzTraP2 26.3.1", "known_error": "In our tests on 28 metals, its plasma frequencies missed the measured ones by 13% in the median and were mostly too high, most of all in the magnets Fe and FeSn, at 1.7 and 2.6 times the measured."}, "notes": ["BoltzTraP2 interpolated the bands from 213 irreducible k-points. The sums over the Fermi surface are at 300 K, without spin–orbit coupling. The plasma frequency is Drude's, unscreened. All electrons are taken to have one mean free path λ, which isn't calculated. Correlations that make electrons heavier are left out."], "structure": {"cell": {"a": 4.414, "c": 20.509}, "sites": [["Sc", "6c", 0, 0, 0.3834], ["Mg", "6c", 0, 0, 0.1309], ["Ni", "3a", 0, 0, 0], ["Ni", "6c", 0, 0, 0.2596]], "relaxed_in": "r²SCAN", "starting_structure": "a calculated one from the Alexandria database"}, "values": {"plasma_frequency_eV": 4.12, "rms_fermi_velocity_1e5_m_per_s": 4.36, "resistivity_times_mean_free_path_1e-16_ohm_m2": 13.7, "lowest_plasma_frequency_eV": 3.54, "highest_plasma_frequency_eV": 4.38, "resistivity_times_mean_free_path_along_best_axis_1e-16_ohm_m2": 12.2, "resistivity_times_mean_free_path_along_worst_axis_1e-16_ohm_m2": 18.0}, "ground_state": {"method": "r²SCAN", "program": "dft", "energy_above_hull_meV_per_atom": 63, "magnetic_order": "none"}, "notes_on_the_results": {"notes": ["The plasma frequency is 4.38 eV in the ab plane and 3.54 along c, with a root mean square of 4.12. On their own k-mesh, these sums have 0.56 states per eV and atom at the Fermi level.", "The resistivity times λ is 12.2 × 10⁻¹⁶ Ω m² in the ab plane and 18.0 along c, with a harmonic mean of 13.7."]}, "run_times": {"this_property": ["r²SCAN single point with band energies, 2 runs (7 atoms, 392 k-points): 17 s (bands at 98 k-points) and 23 s (bands at 213 k-points) on 4 vCPUs (AMD EPYC).", "r²SCAN single point with band energies (7 atoms, 392 k-points, bands at 320 k-points): 10 s on 16 vCPUs (AMD EPYC).", "BoltzTraP2, band interpolation and Boltzmann transport, 2 runs (7 atoms, 4 bands): 4 s (98 irreducible k-points) and 4 s (213 irreducible k-points) on 4 vCPUs (AMD EPYC).", "Together these used 5.9 vCPU-minutes."]}}